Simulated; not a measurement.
{"formula": "FeRh5Zn4", "space_group": "P4/mmm", "property": "magnetocrystalline anisotropy and orbital moments", "method": {"name": "r²SCAN with spin–orbit coupling, in the projected form, by second variation, summed by tetrahedra", "program": "dft", "known_error": "On 20 ferromagnetic metals in our tests, given their measured structures and orders, it had the measured easy direction for 16 and the anisotropy constant within a factor of two for 10, but another order can reverse its sign. r²SCAN has no unique form for spins that can tilt. On 60 random magnets with small cells, in the DFT code but with smearing, older PAW data and coarser k-meshes, the spin–orbit part in its multicollinear form, which we trust less, differed from the projected form's by a median of 21%, and had the other sign for 6. In the projected form, second variation came within 10% of self-consistent runs for 56 of the 58 of those that had both."}, "notes": ["The anisotropy is for 0 K, and includes the dipolar energy. We haven't tested the orbital moments against measurements.", "An element's sites are numbered as they come in the structure.", "The remaining notes are on the crystal's structure and ground state.", "r²SCAN puts the magnetic metals Cr, Fe and Co too low in energy beside many of their compounds, so one that has been made can seem unstable, most of all where that element is among its competing phases.", "r²SCAN can give a metal moments that are too large, or that the real one lacks, and can choose the wrong order."], "caution": "Some of these results are doubtful; see the notes after them.", "structure": {"cell": {"a": 2.994, "c": 14.848}, "sites": [["Fe", "1a", 0, 0, 0], ["Rh", "1d", 0.5, 0.5, 0.5], ["Rh", "2h", 0.5, 0.5, 0.0979], ["Rh", "2h", 0.5, 0.5, 0.2992], ["Zn", "2g", 0, 0, 0.2007], ["Zn", "2g", 0, 0, 0.4]], "relaxed_in": "r²SCAN", "starting_structure": "a calculated one from the Alexandria database"}, "values": {"anisotropy_constant_MJ_per_m3": -0.15, "anisotropy_energy_meV_per_magnetic_atom": -0.13, "easy_plane_at_right_angles_to": "c", "direction_is_clear_of_the_k_point_error": true, "field_that_turns_it_out_of_the_plane_T": 0.95, "spin_magnetisation_T": 0.41, "orbital_moments_μB": {"spins along c": {"Fe": 0.059, "Rh1": 0.001, "Rh2": 0.045, "Rh3": 0.004}, "spins along a": {"Fe": 0.056, "Rh1": 0.008, "Rh2": 0.042, "Rh3": 0.005}}}, "ground_state": {"method": "r²SCAN", "program": "dft", "energy_above_hull_meV_per_atom": 1, "magnetic_order": "ferromagnetic"}, "notes_on_the_results": {"notes": ["Spin–orbit coupling is added to the collinear state by second variation. In r²SCAN the spin moments within atomic spheres are Fe 3.44, Rh1 −0.09, Rh2 0.70, Rh3 0.06 μB. The magnetic atoms are taken to be those of Fe.", "The spins lie in the plane at right angles to c. Along c they cost 0.128 meV per magnetic atom more, so K = −0.155 MJ/m³, to within about 0.022 from the k-points and how they are summed.", "In meV per magnetic atom, the energy along a less that along c is made of +0.027 from spin–orbit coupling in second variation with smearing, +0.009 from removing the smearing and −0.165 from the dipolar fields between the atoms (without a sample's shape). Half the change in each element's spin–orbit energy is Fe +0.132, Rh −0.074, Zn −0.013. That splits what two elements cause together equally between them, and would add up to the first part if second order were exact.", "Orbital moments are means over a site's atoms, projected on orthogonalised (Löwdin) atomic orbitals, in second variation, and positive where parallel to the atom's spin.", "As a magnet it has no easy axis, and so no magnetic hardness.", "The elements' parts nearly cancel, so second variation may be far off a self-consistent result.", "The dipolar part is summed over the spin density of the run without spin–orbit coupling. It leaves out each atom's field on itself, taking an atom to be all the points that lie nearest to it. With touching spheres as the atoms, it would be −0.164 meV per magnetic atom, in place of −0.165.", "In its projected form, r²SCAN sees the spin density only along the direction that is being tested, so a tilt of the spins away from that direction has no exchange field.", "By the DFT code's own check, second variation's spin–orbit part may be off even in sign, through terms of higher order in the coupling or too coarse a k-mesh.", "The finest k-mesh has 4,056 points. The directions' energies are summed on it by tetrahedra, which have no smearing but converge more slowly with the k-mesh. The density, the spin and orbital moments and the elements' shares have a Gaussian smearing of 0.1 eV. The PAW data and the cutoff, of 561 eV, are the defaults of the DFT code."]}, "run_times": {"this_property": ["r²SCAN single point (10 atoms, 507 k-points, spin-polarised): 51 s on 4 vCPUs (Intel Xeon).", "NumPy and SciPy, dipolar sum over the spin density: 9 s on 4 vCPUs (Intel Xeon).", "r²SCAN single point with force-theorem magnetic anisotropy, continued from the converged state (10 atoms, 507 k-points, 4,056-point k-mesh for the non-self-consistent bands, spin-polarised): 9.7 min on 4 vCPUs (Intel Xeon).", "Together these used 43 vCPU-minutes."]}}